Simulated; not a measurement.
{"title": "Selective deposition: binding and first reactions of HfCp₂Cl₂ [dichlorobis(cyclopentadienyl)hafnium] on bare Pt(111)", "notation": "A star marks what is bound to the surface. Cp is cyclopentadienyl.", "series": [{"series": "Selective deposition: HfCp₂Cl₂ [dichlorobis(cyclopentadienyl)hafnium] on each surface", "what_changes": "the surface"}, {"series": "Selective deposition: each precursor on bare Pt(111)", "what_changes": "the precursor"}], "method": {"slab": "The slab was cut from the bulk crystal, with 4 atomic layers. The lowest 2 are held at the bulk's places. For this record DFT relaxed all but the 32 held atoms of the slab's 64 (Pt₆₄), in a periodic cell of 11.10 by 11.10 Å at 120° (1.07 nm²) that is 27.5 Å high.", "dft": "Plane-wave PAW DFT, with a cutoff of 570 eV (around which the plane waves fade out), a 3×3 mesh of k-points centred on Γ, Gaussian smearing of 0.2 eV and a dipole correction. Each gas is one molecule in a box, at the same cutoff. Structures were converged on r²SCAN+rVV10's own forces, to 0.03 eV/Å unless a doubt says otherwise, by our optimiser, in which a learned potential only chooses the next point. Each energy is then a single point with a search for lower electronic states, magnetic ones included. The values in optB88-vdW, rev-vdW-DF2 and RPBE are such single points on r²SCAN+rVV10's structures, and not those methods' own minima or saddles. RPBE has no dispersion term, so can put a state that dispersion binds, as it does a large adsorbed molecule, far too high.", "search_for_poses": "Poses of the whole molecule were proposed by the learned potential PET-MAD-S 1.6.0 and another learned potential, from 240 starts and by brief heating. DFT relaxed 7 of the lowest. The bound state is the lowest that stayed whole, of those and of the reactions' own starts, and a lower one may exist.", "search_for_reactions": "The sorts of reaction were chosen by rule, from the molecule's groups and the face's sites. Each was searched with the potential PET-MAD (PET-MAD-S 1.6, learned from r²SCAN without spin), with D3(BJ) added, from many docked starts at a few sites of each kind and from the lowest poses, by climbing from half-made bonds and by driving them. DFT followed the likeliest paths of the likeliest sorts, going by their tops and by how firmly their products are held. A product is its own path's, and a lower one may lie at another site. A saddle has a negative curvature in DFT, and was followed down on both sides. No barrier was searched for between the gas, the bound state and a path's own start. A lower path, or another reaction altogether, may exist.", "warnings": "The optimiser's points go through the program's interface for dynamics, which can warn of a trajectory's energy whenever the search jumps to an unrelated structure. A real change of electronic state at a given structure shows against its single point, and is then listed as a doubt.", "states": "All of these are r²SCAN+rVV10's, unless a key names another method. An atom's number is its place in the cell, and a bonded neighbour is any atom within about 1.3 times the sum of the covalent radii, which at a saddle can be a mere contact. Energies count from the surface before the step, with any arriving gas far away. An imaginary wavenumber is from DFT's curvature along a direction that the optimiser's model gave, so its size is a lower limit. Where a molecule has no bound empty level, its LUMO is a state of its box. A d band's centre is taken from 10 eV below the Fermi level to 5 eV above. The dipole is the whole cell's, and is positive where its positive end is on top. Lists of vibrations hold the other atoms still, and so can give a smaller imaginary one. Positions are those of the molecule and the atoms that hold it, with the vacuum along +z."}, "known_errors": ["This method's transition states missed our check against measurements: r²SCAN+rVV10 put 18 of 19, mostly of small molecules on silicon and metals, lower against the gas than experiments do, and was off by 0.38 eV on average (76% of their mean size, or 3.7 decades in a rate at 250 °C), and rev-vdW-DF2 by 0.30 eV (59%). A second check judged r²SCAN+rVV10's mean errors by pass marks that we fixed beforehand. Its measurements are mostly of small molecules, and its desorptions mostly of weakly bound ones, near 200 K. The 55 free-energy barriers to desorption from metals were 22% off, mostly too high, which passes, but is no better than guessing one value for all (rev-vdW-DF2 was 30% off, mostly too low, and misses). Without Au and Ag r²SCAN+rVV10's error is 32%, which would miss. The 31 on bare oxides and graphite were 18% off, which passes (rev-vdW-DF2 was 29% off, and misses). The 20 prefactors of desorption were 1.5 decades off, mostly too high, which only just passes, but is no better than guessing one value for all. The 16 free-energy barriers to a first reaction on metals were 26% off, mostly too low, which misses (rev-vdW-DF2 was 26% off, mostly too low, and misses). The 14 free-energy barriers to a layer's decomposition on metals were 51% off, mostly too high, which misses, and is no better than guessing one value for all (rev-vdW-DF2 was 50% off, and misses). The worst was four times too high, in a perfect layer that left its fragments no free site, and 3 more layers gave no value. The 10 chances that a precursor reacts at a collision were 4.2 decades off, too high in 8, which misses, and is no better than guessing one value for all (rev-vdW-DF2 was 4.0 decades off, too high in 8, and misses). About half of those references are our estimates from the dose that saturates a face, whereas the calculation is for its best site. The 12 chances that H₂ or CH₄ reacts at a collision with a metal were 1.6 decades off, too high in 12, which passes (rev-vdW-DF2 was 1.0 decades off, too high in 10, and passes). The 43 full layers' densities were 27% off, which misses. On metals the outcome was right for 42 of 43 molecules that react on heating, and 18 of 27 that leave whole, which misses. Another 5 of its slowest cases hadn't ended. No rate was checked for a precursor of Mo, Ru or Hf, on a native oxide, or for any precursor on a layer.", "In r²SCAN+rVV10, 39 bound states moved by 0.02 eV on average (1% of the binding), and by 0.2 eV at most. The tops of 34 fastest reactions moved by 0.11 eV (11% of the barrier): four were lower by 0.1 to 0.5 eV, and three were higher, the worst by 0.8 and 1.2 eV. Once a slower reaction's top fell by 0.5 eV, which made it the fastest. Both searches share their potentials and their rules for sites, so they can miss the same path.", "Outside the rates, energies are electronic ones, extrapolated to no smearing, with no zero-point, thermal or entropy terms and no spin–orbit coupling. They hold for this slab and coverage, and the slab's size wasn't varied for this case.", "The face is one ideal slab, without steps, defects or impurities other than any that its description names, and it carries one such molecule in each cell.", "These are calculated steps on ideal slabs, and no forecast of whether or where a film grows, even where the methods agree. A rule that we built on such steps called 22 of 50 published cases of selective deposition rightly (44%), where always saying “no selectivity” gets 25."], "doubts": ["Some of these results are doubtful; see the notes after them."], "binding": {"value": {"quantity": "adsorption energy, which is negative where it binds. With its sign turned it's the barrier to desorption, if none lies in the way of adsorption", "eV": {"r²SCAN+rVV10": -1.65, "optB88-vdW": -1.32, "rev-vdW-DF2": -1.19, "RPBE": 1.05}, "agreement": "The slab's 3 methods with dispersion agree on the sign, and span 0.46 eV, or 28% of r²SCAN+rVV10's value. RPBE, without dispersion, has the opposite sign to r²SCAN+rVV10."}, "relaxed_poses_above_the_lowest_in_r²SCAN+rVV10_eV": "0.00, 0.29, 0.30, 0.44, 0.66, 0.69, 0.71. These are the relaxations' own energies, before any search for a lower magnetic state.", "held_by": "1 bond between its Hf and the face's Pt and 2 bonds between its Cl and the face's Pt", "shortest_distances_Å": {"its Hf to the face's Pt": 2.83, "its Cl to the face's Pt": 2.36}, "its_most_stretched_bond": "Hf–Cl, by 12%", "states": {"the surface alone": {"bonded_neighbours_Å": {"Pt59": "9 Pt at 2.78 to 2.79", "Pt64": "9 Pt at 2.77 to 2.79"}, "bader_charges_e": {"Pt59": -0.05, "Pt64": -0.05}, "work_function_eV": 5.82, "d_band_centres_from_the_fermi_level_eV": {"Pt59": -2.43, "Pt64": -2.43}, "dipole_e_Å": 0.0}, "the free molecule": {"bonded_neighbours_Å": {"Hf65": "Cl87 2.40, Cl86 2.40, 10 C at 2.48 to 2.53", "Cl86": "Hf65 2.40"}, "bader_charges_e": {"Hf65": 2.25, "Cl86": -0.67}, "homo_lumo_gap_eV": {"r²SCAN+rVV10": 3.87}}, "the bound molecule": {"bonded_neighbours_Å": {"Pt59": "Cl86 2.36, 9 Pt at 2.75 to 2.84", "Pt64": "9 Pt at 2.75 to 2.97, Hf65 2.83", "Hf65": "10 C at 2.51 to 2.55, Cl87 2.68, Cl86 2.68, Pt64 2.83", "Cl86": "Pt59 2.36, Hf65 2.68"}, "bader_charges_e": {"Pt59": 0.1, "Pt64": -0.31, "Hf65": 2.17, "Cl86": -0.51, "sum over the atoms from the gas": 0.27}, "work_function_eV": 4.16, "dipole_e_Å": 0.98}}, "vibrations": {"method": "r²SCAN+rVV10, harmonic, with imaginary wavenumbers written as negative", "moving_atoms": "C10H10Cl2Hf", "zero_point_energy_less_the_reactants_eV": -0.01, "wavenumbers_per_cm": [3265, 3250, 3234, 3233, 3229, 3225, 3143, 3142, 3120, 3118, 1471, 1470, 1458, 1454, 1397, 1396, 1392, 1388, 1274, 1272, 1155, 1153, 1088, 1076, 1074, 1071, 1038, 1035, 1028, 1023, 954, 921, 920, 918, 868, 856, 856, 855, 852, 836, 829, 826, 826, 819, 623, 616, 613, 601, 310, 280, 276, 276, 257, 246, 240, 237, 176, 173, 165, 156, 153, 124, 84, 71, 58, 42, 37, 28, 21]}, "positions_Å": "Pt49 11.08 6.38 12.87; Pt59 8.34 1.63 12.87; Pt64 9.70 4.01 13.05; Hf65 9.71 4.01 15.88; C66 8.73 5.87 17.26; C67 7.98 5.86 16.05; C68 7.25 4.67 16.00; C69 7.54 3.93 17.18; C70 8.42 4.69 17.97; H71 9.39 6.66 17.59; H72 7.99 6.64 15.30; H73 6.59 4.36 15.20; H74 7.12 2.96 17.43; H75 8.77 4.42 18.95; C76 11.89 4.09 17.17; C77 11.01 3.33 17.96; C78 10.69 2.15 17.26; C79 11.43 2.15 16.05; C80 12.17 3.35 15.99; H81 12.32 5.05 17.42; H82 10.67 3.60 18.94; H83 10.03 1.37 17.59; H84 11.41 1.37 15.29; H85 12.83 3.65 15.19; Cl86 8.40 1.76 15.23; Cl87 11.01 6.26 15.23"}, "reactions": [{"sort": "scission of one of its C–H bonds", "equation": "HfCp₂Cl₂ → C₁₀H₉Cl₂Hf* + H*, by C–H scission", "reacting_bonds": {"where_the_path's_search_began": "at a C bonded to two C, one H and one Hf, with the molecule's H brought to a Pt atom bonded to nine Pt, and its C to a Pt atom bonded to nine Pt", "bonds_to_break": ["C79–H84"], "pairs_that_the_search_drew_together": ["H84–Pt53", "C79–Pt49"]}, "outcome": "One saddle was found on the path. The product has a lower form, which a learned potential found and DFT relaxed, and the way to it wasn't calculated. The reaction energy is that form's.", "doubts": ["Some of these results are doubtful; see the notes after them."], "values": [{"quantity": "barrier, from the bound molecule to the highest saddle", "eV": {"r²SCAN+rVV10": 0.44, "optB88-vdW": 0.61, "rev-vdW-DF2": 0.48, "RPBE": 0.76}, "agreement": "The slab's 3 methods with dispersion span 0.17 eV, or 39% of r²SCAN+rVV10's value."}, {"quantity": "energy of the highest saddle, from the reactants apart", "eV": {"r²SCAN+rVV10": -1.21, "optB88-vdW": -0.71, "rev-vdW-DF2": -0.71, "RPBE": 1.81}, "agreement": "The slab's 3 methods with dispersion agree on the sign, and span 0.50 eV, or 41% of r²SCAN+rVV10's value. RPBE, without dispersion, has the opposite sign to r²SCAN+rVV10."}, {"quantity": "reaction energy with all the products on the surface, from the reactants apart", "eV": {"r²SCAN+rVV10": -1.92, "optB88-vdW": -1.36, "rev-vdW-DF2": -1.32, "RPBE": 1.17}, "agreement": "The slab's 3 methods with dispersion agree on the sign, and span 0.60 eV, or 31% of r²SCAN+rVV10's value. RPBE, without dispersion, has the opposite sign to r²SCAN+rVV10."}], "states": [{"state": "the path's start", "is": "a minimum", "energy_eV": -1.32, "lengths_Å": {"C79–H84": 1.13, "H84–Pt53": 3.13, "C79–Pt49": 2.22}, "bonded_neighbours_Å": {"Pt49": "C79 2.22, 9 Pt at 2.80 to 3.00, Hf65 3.07", "Pt53": "9 Pt at 2.71 to 2.83", "C79": "H84 1.13, C78 1.45, C80 1.45, Pt49 2.22, Hf65 2.75", "H84": "C79 1.13"}, "bader_charges_e": {"Pt49": -0.08, "Pt53": -0.07, "C79": -0.18, "H84": 0.11, "sum over the atoms from the gas": 0.44}, "work_function_eV": 3.95, "dipole_e_Å": 1.1, "other_bonds_since_the_reactants": "Pt49–Hf65, Pt52–Cl86, Pt61–Cl87 and Pt64–Hf65 formed"}, {"state": "the saddle", "is": "a saddle", "energy_eV": -1.21, "lengths_Å": {"C79–H84": 1.42, "H84–Pt53": 3.02, "C79–Pt49": 2.08}, "imaginary_wavenumber_per_cm": 599, "bonded_neighbours_Å": {"Pt49": "C79 2.08, 9 Pt at 2.75 to 2.93, Hf65 3.18", "Pt53": "9 Pt at 2.70 to 2.84", "C79": "C78 1.44, C80 1.44, Pt49 2.08, Hf65 2.54", "H84": "Pt54 1.70"}, "bader_charges_e": {"Pt49": 0.01, "Pt53": -0.06, "C79": -0.25, "H84": 0.12, "sum over the atoms from the gas": 0.34}, "work_function_eV": 4.01, "dipole_e_Å": 1.07, "other_bonds_since_the_reactants": "Pt49–Hf65, Pt52–Cl86, Pt54–H84, Pt61–Cl87 and Pt64–Hf65 formed"}, {"state": "the path's end", "is": "a minimum", "energy_eV": -1.71, "lengths_Å": {"C79–H84": 2.83, "H84–Pt53": 3.35, "C79–Pt49": 1.99}, "bonded_neighbours_Å": {"Pt49": "C79 1.99, 9 Pt at 2.74 to 2.93", "Pt53": "9 Pt at 2.71 to 2.83", "C79": "C78 1.42, C80 1.42, Pt49 1.99, Hf65 2.44", "H84": "Pt54 1.54"}, "bader_charges_e": {"Pt49": 0.09, "Pt53": -0.05, "C79": -0.24, "H84": 0.02, "sum over the atoms from the gas": 0.14}, "work_function_eV": 4.19, "dipole_e_Å": 0.96, "other_bonds_since_the_reactants": "Pt52–Cl86, Pt54–H84, Pt61–Cl87 and Pt64–Hf65 formed"}, {"state": "the settled product", "bonded_neighbours_Å": {"Pt49": "C79 1.99, 9 Pt at 2.75 to 2.94", "Pt53": "9 Pt at 2.74 to 2.85", "C79": "C78 1.42, C80 1.42, Pt49 1.99, Hf65 2.52", "H84": "Pt54 1.54"}, "bader_charges_e": {"Pt49": 0.11, "Pt53": -0.06, "C79": -0.2, "H84": 0.01}, "work_function_eV": 4.28, "dipole_e_Å": 0.9}], "vibrations_at_its_top": {"method": "r²SCAN+rVV10, harmonic, with imaginary wavenumbers written as negative", "moving_atoms": "C10H10Cl2Hf", "zero_point_energy_less_the_reactants_eV": -0.17, "wavenumbers_per_cm": [3242, 3234, 3229, 3226, 3221, 3215, 3204, 3203, 3192, 1474, 1460, 1458, 1446, 1406, 1397, 1388, 1309, 1284, 1238, 1206, 1152, 1122, 1088, 1082, 1068, 1067, 1043, 1028, 1001, 939, 933, 930, 925, 861, 860, 856, 850, 847, 846, 842, 839, 821, 718, 622, 621, 615, 594, 386, 302, 293, 286, 278, 256, 240, 239, 217, 212, 190, 173, 157, 150, 127, 107, 77, 73, 49, 40, 39, -602]}, "positions_Å": {"the saddle": "Pt49 0.06 6.46 13.03; Pt52 1.41 3.98 12.85; Pt53 2.84 6.43 12.75; Pt54 1.42 8.84 12.89; Pt61 -2.78 6.41 12.84; Hf65 -0.83 4.93 15.68; C66 -2.54 4.25 17.40; C67 -2.60 3.27 16.38; C68 -1.39 2.56 16.38; C69 -0.56 3.11 17.40; C70 -1.29 4.13 18.04; H71 -3.32 4.95 17.65; H72 -3.42 3.11 15.69; H73 -1.11 1.78 15.68; H74 0.43 2.78 17.65; H75 -0.94 4.73 18.87; C76 -0.48 7.00 17.14; C77 0.76 6.29 17.14; C78 1.30 6.34 15.85; C79 0.38 7.05 14.99; C80 -0.70 7.48 15.85; H81 -1.11 7.16 17.99; H82 1.23 5.83 18.00; H83 2.23 5.92 15.53; H84 1.03 8.18 14.41; H85 -1.54 8.07 15.52; Cl86 1.33 3.49 15.16; Cl87 -3.17 6.06 15.15", "the settled product": "Pt49 -0.07 6.46 13.03; Pt52 1.37 4.01 12.84; Pt53 2.78 6.44 12.80; Pt54 1.38 8.83 12.95; Pt60 -4.13 4.02 12.86; Hf65 -1.12 4.09 15.74; C66 -2.49 2.80 17.41; C67 -2.20 1.88 16.37; C68 -0.82 1.64 16.38; C69 -0.24 2.43 17.42; C70 -1.29 3.11 18.07; H71 -3.47 3.17 17.67; H72 -2.91 1.46 15.67; H73 -0.28 1.01 15.68; H74 0.80 2.46 17.68; H75 -1.18 3.78 18.91; C76 -1.58 6.15 16.99; C77 -0.21 5.88 17.22; C78 0.48 6.05 16.00; C79 -0.45 6.40 14.98; C80 -1.72 6.50 15.62; H81 -2.38 6.14 17.72; H82 0.24 5.63 18.16; H83 1.54 5.91 15.85; H84 1.42 8.92 14.49; H85 -2.66 6.76 15.14; Cl86 1.36 3.40 15.13; Cl87 -3.84 4.24 15.19"}, "notes_on_the_results": {"doubts": ["Another proposed path, which might be lower, came to nothing in DFT. It reacted in another way first.", "The program warned of the electronic state or energy of the surface before the step (unconfirmed nonmagnetic state).", "The program warned of the electronic state or energy of the path's start (unconfirmed nonmagnetic state).", "The program warned of the electronic state or energy of the saddle (unconfirmed nonmagnetic state).", "The program warned of the electronic state or energy of the path's end (unconfirmed nonmagnetic state).", "The program warned of the electronic state or energy of the settled product (unconfirmed nonmagnetic state)."]}}, {"sort": "scission of its Hf–Cl bond", "equation": "HfCp₂Cl₂ → Hf(C₅H₅)₂Cl* + Cl*", "reacting_bonds": {"where_the_path's_search_began": "over one Pt atom", "bonds_to_break": ["Hf65–Cl86"], "pairs_that_the_search_drew_together": ["Hf65–Pt60", "Cl86–Pt60"]}, "outcome": "One saddle was found on the path. The product has a lower form, which a learned potential found and DFT relaxed, and the way to it wasn't calculated. The reaction energy is that form's.", "doubts": ["Some of these results are doubtful; see the notes after them."], "values": [{"quantity": "barrier, from the bound molecule to the highest saddle", "eV": {"r²SCAN+rVV10": 0.25, "optB88-vdW": 0.29, "rev-vdW-DF2": 0.29, "RPBE": 0.32}, "agreement": "The slab's 3 methods with dispersion span 0.04 eV, or 16% of r²SCAN+rVV10's value."}, {"quantity": "energy of the highest saddle, from the reactants apart", "eV": {"r²SCAN+rVV10": -1.4, "optB88-vdW": -1.02, "rev-vdW-DF2": -0.9, "RPBE": 1.37}, "agreement": "The slab's 3 methods with dispersion agree on the sign, and span 0.50 eV, or 36% of r²SCAN+rVV10's value. RPBE, without dispersion, has the opposite sign to r²SCAN+rVV10."}, {"quantity": "reaction energy with all the products on the surface, from the reactants apart", "eV": {"r²SCAN+rVV10": -1.57, "optB88-vdW": -1.08, "rev-vdW-DF2": -1.0, "RPBE": 1.31}, "agreement": "The slab's 3 methods with dispersion agree on the sign, and span 0.57 eV, or 36% of r²SCAN+rVV10's value. RPBE, without dispersion, has the opposite sign to r²SCAN+rVV10."}], "notes": ["Where two minima follow each other on the path, the saddle between them wasn't located. They can differ in conformation or in bonding."], "states": [{"state": "the saddle", "is": "a saddle", "energy_eV": -1.4, "lengths_Å": {"Hf65–Cl86": 4.12, "Hf65–Pt60": 4.21, "Cl86–Pt60": 3.39}, "imaginary_wavenumber_per_cm": 60, "bonded_neighbours_Å": {"Pt60": "9 Pt at 2.72 to 2.84", "Hf65": "10 C at 2.48 to 2.60, Cl87 2.50, Pt57 2.69", "Cl86": "Pt56 2.38, Pt55 2.78"}, "bader_charges_e": {"Pt60": -0.05, "Hf65": 2.16, "Cl86": -0.44, "sum over the atoms from the gas": 0.27}, "work_function_eV": 4.19, "dipole_e_Å": 0.96, "other_bonds_since_the_reactants": "Pt55–Cl86, Pt56–Cl86, Pt57–Hf65 and Pt62–Cl87 formed"}, {"state": "the settled product", "bonded_neighbours_Å": {"Pt60": "9 Pt at 2.70 to 2.82", "Hf65": "10 C at 2.49 to 2.59, Cl87 2.49, Pt57 2.67", "Cl86": "Pt52 2.49, Pt56 2.51, Pt51 2.54"}, "bader_charges_e": {"Pt60": -0.06, "Hf65": 2.16, "Cl86": -0.38}, "work_function_eV": 4.07, "dipole_e_Å": 1.03}], "notes_on_the_results": {"doubts": ["Hf65–Cl86 parted between the path's start and intermediate 1, where no saddle was located, so the saddles given are those of other parts of the step.", "At the saddle none of the step's own bonds is clearly forming or breaking: each is either well beyond a bond's length or little changed by the unstable mode, in which Cl86 moves most. So it's either a very loose saddle or that of another motion on the way, such as a group's turning. Values that rest on it are this path's, and a better path may lie lower.", "The program warned of the electronic state or energy of the surface before the step (unconfirmed nonmagnetic state).", "The program warned of the electronic state or energy of the path's start (unconfirmed nonmagnetic state).", "The program warned of the electronic state or energy of intermediate 1 (unconfirmed nonmagnetic state).", "The program warned of the electronic state or energy of the saddle (unconfirmed nonmagnetic state).", "The program warned of the electronic state or energy of the path's end (unconfirmed nonmagnetic state).", "The program warned of the electronic state or energy of the settled product (unconfirmed nonmagnetic state)."]}}, {"sort": "scission of its Hf–C₅H₅ bond", "equation": "HfCp₂Cl₂ → Hf(C₅H₅)Cl₂* + C₅H₅*", "reacting_bonds": {"where_the_path's_search_began": "with only the ligand brought to a Pt atom bonded to nine Pt", "bonds_to_break": ["Hf65–C66", "Hf65–C67", "Hf65–C68", "Hf65–C69", "Hf65–C70"], "pairs_that_the_search_drew_together": ["C66–Pt49"]}, "outcome": "Three saddles were found on the path.", "doubts": ["Some of these results are doubtful; see the notes after them."], "values": [{"quantity": "barrier, from the bound molecule to the highest saddle", "eV": {"r²SCAN+rVV10": 0.47, "optB88-vdW": 0.41, "rev-vdW-DF2": 0.32, "RPBE": 0.19}, "agreement": "The slab's 3 methods with dispersion span 0.15 eV, or 32% of r²SCAN+rVV10's value."}, {"quantity": "energy of the highest saddle, from the reactants apart", "eV": {"r²SCAN+rVV10": -1.18, "optB88-vdW": -0.91, "rev-vdW-DF2": -0.87, "RPBE": 1.24}, "agreement": "The slab's 3 methods with dispersion agree on the sign, and span 0.31 eV, or 26% of r²SCAN+rVV10's value. RPBE, without dispersion, has the opposite sign to r²SCAN+rVV10."}, {"quantity": "reaction energy with all the products on the surface, from the reactants apart", "eV": {"r²SCAN+rVV10": -3.8, "optB88-vdW": -3.09, "rev-vdW-DF2": -3.12, "RPBE": -0.37}, "agreement": "The slab's 3 methods with dispersion agree on the sign, and span 0.71 eV, or 19% of r²SCAN+rVV10's value. RPBE, without dispersion, has the same sign as r²SCAN+rVV10."}], "notes": ["Where two minima follow each other on the path, the saddle between them wasn't located. They can differ in conformation or in bonding."], "states": [{"state": "saddle 1", "is": "a saddle", "energy_eV": -1.18, "lengths_Å": {"Hf65–C66": 2.5, "Hf65–C67": 2.59, "Hf65–C68": 2.79, "Hf65–C69": 2.79, "Hf65–C70": 2.44, "C66–Pt49": 2.71}, "imaginary_wavenumber_per_cm": 18, "bonded_neighbours_Å": {"Pt49": "9 Pt at 2.74 to 2.88", "Hf65": "Cl86 2.36, Cl87 2.38, 10 C at 2.44 to 2.79", "C66": "H71 1.08, C67 1.41, C70 1.43, Hf65 2.50", "C67": "H72 1.08, C66 1.41, C68 1.47, Hf65 2.59", "C68": "H73 1.09, C67 1.47, C69 1.50, Pt54 2.17, Hf65 2.79", "C69": "H74 1.08, C70 1.46, C68 1.50, Pt53 2.19, Hf65 2.79", "C70": "H75 1.08, C66 1.43, C69 1.46, Hf65 2.44"}, "bader_charges_e": {"Pt49": -0.03, "Hf65": 2.24, "C66": -0.16, "C67": -0.17, "C68": -0.14, "C69": -0.11, "C70": -0.23, "sum over the atoms from the gas": 0.19}, "work_function_eV": 4.52, "dipole_e_Å": 0.76, "other_bonds_since_the_reactants": "Pt53–C69 and Pt54–C68 formed"}, {"state": "the path's end", "is": "a minimum", "energy_eV": -3.8, "lengths_Å": {"Hf65–C66": 4.83, "Hf65–C67": 6.07, "Hf65–C68": 5.57, "Hf65–C69": 5.55, "Hf65–C70": 4.28, "C66–Pt49": 2.1}, "bonded_neighbours_Å": {"Pt49": "C66 2.10, 9 Pt at 2.76 to 2.87", "Hf65": "Cl87 2.41, Cl86 2.50, C77 2.50, C76 2.50, C80 2.51, C78 2.51, C79 2.52, Pt63 2.67, Pt51 2.81, Pt52 2.92", "C66": "H71 1.09, C67 1.49, C70 1.49, Pt49 2.10", "C67": "H72 1.08, C68 1.43, C66 1.49, Pt54 2.19", "C68": "H73 1.08, C67 1.43, C69 1.48, Pt54 2.18", "C69": "H74 1.08, C70 1.43, C68 1.48, Pt53 2.21", "C70": "H75 1.08, C69 1.43, C66 1.49, Pt53 2.18"}, "bader_charges_e": {"Pt49": 0.05, "Hf65": 2.19, "C66": -0.04, "C67": -0.06, "C68": -0.06, "C69": -0.07, "C70": -0.06, "sum over the atoms from the gas": 0.61}, "work_function_eV": 4.51, "dipole_e_Å": 0.77, "other_bonds_since_the_reactants": "Pt51–Hf65, Pt52–Hf65, Pt53–C69, Pt53–C70, Pt54–C67, Pt54–C68, Pt62–Cl86 and Pt63–Hf65 formed"}], "notes_on_the_results": {"doubts": ["Hf65–C66 and Hf65–C67 parted between intermediate 1 and intermediate 2, where no saddle was located, so the saddles given are those of other parts of the step.", "At saddle 3 none of the step's own bonds is clearly forming or breaking: each is either well beyond a bond's length or little changed by the unstable mode, in which Cl87 moves most. So it's either a very loose saddle or that of another motion on the way, such as a group's turning. Values that rest on it are this path's, and a better path may lie lower.", "The program warned of the electronic state or energy of the surface before the step (unconfirmed nonmagnetic state).", "The program warned of the electronic state or energy of the path's start (unconfirmed nonmagnetic state).", "The program warned of the electronic state or energy of saddle 1 (unconfirmed nonmagnetic state).", "The program warned of the electronic state or energy of intermediate 1 (unconfirmed nonmagnetic state).", "The program warned of the electronic state or energy of intermediate 2 (unconfirmed nonmagnetic state).", "The program warned of the electronic state or energy of saddle 2 (unconfirmed nonmagnetic state).", "The program warned of the electronic state or energy of intermediate 3 (unconfirmed nonmagnetic state).", "The program warned of the electronic state or energy of saddle 3 (unconfirmed nonmagnetic state).", "The program warned of the electronic state or energy of the path's end (unconfirmed nonmagnetic state)."]}}], "rates": {"about": "Rates are by transition-state theory, from each named method's energies on r²SCAN+rVV10's structures, with a value for each temperature. The spread is the range of the methods' logarithms. rev-vdW-DF2 and optB88-vdW are close kin, so their agreement shows little. Gases are ideal, with their translation, rigid rotation, symmetry number and spin. Calculated vibrations are r²SCAN+rVV10's harmonic ones, of the whole molecule and of the surface's light atoms that it engages. A small imaginary one counts as real, and any under 50 cm⁻¹ is raised to that. Estimated vibrations come from a rule of ours, which turns a gas's rigid motions into soft vibrations and is fitted to calculated ones, so their prefactors are only typical ones. On 919 calculated states, most of them outside that fit, it misses the free energy's thermal part by 12% on average (about 13-fold in a rate at 280 °C), and by far more with bulky ligands, so it's shifted to match a like calculated state where there is one. Every site is taken to cover 0.2 nm², to match the calculated one, to ignore its neighbours and to trap each molecule that strikes it while it's empty. Desorption follows from that by detailed balance. “At once” marks a constant over kT/h, about 10¹³ s⁻¹, where this theory fails and no spread is given. A reaction's rate is how fast an unreacted site is converted for good, if that were its only reaction. A product can fall back until its by-product leaves, or until a further step uses it up, which is assumed to take a second. Only the time that a site spends unreacted is counted, so a rate can exceed that step's. An H atom that splits off an arriving molecule on a metal is assumed not to return. The rate includes the wait for a molecule, so it can't exceed the collisions, and methods that all reach that limit may still differ on the barrier. Tunnelling, other conformers and a weakly bound molecule's free gliding are left out, so the spread isn't the whole error. These are single steps on an ideal face, and not rates of growth.", "celsius": [150, 250, 350, 450], "gas_pressure_Pa": 10, "log10_collisions_with_a_site_per_second": [4.1, 4.1, 4.0, 4.0], "the_whole_molecule": {"vibrations": "calculated", "entropy_of_adsorption_J_per_mol_K_at_250_C_and_1_bar": -196, "desorption": {"log10_prefactor_per_second_at_250_C": 18.1, "arrhenius_activation_energy_eV_at_250_C": {"r²SCAN+rVV10": 1.57, "rev-vdW-DF2": 1.11, "optB88-vdW": 1.24}, "log10_rate_constant_per_second": {"r²SCAN+rVV10": [-0.7, 2.9, 5.3, 7.1], "rev-vdW-DF2": [4.8, 7.4, 9.1, 10.3], "optB88-vdW": [3.3, 6.2, 8.1, 9.4], "spread": [5.5, 4.5, 3.8, 3.2]}}, "log10_share_of_sites_taken_if_it_did_not_react": {"r²SCAN+rVV10": [0.0, 0.0, -1.3, -3.1], "rev-vdW-DF2": [-0.8, -3.3, -5.1, -6.3], "optB88-vdW": [-0.1, -2.1, -4.0, -5.4], "spread": [0.8, 3.3, 3.8, 3.2]}}, "reactions": [{"equation": "HfCp₂Cl₂ → C₁₀H₉Cl₂Hf* + H*, by C–H scission", "note": "By r²SCAN+rVV10 at 250 °C its H could return within a second, so its rate holds only if that H is carried off.", "vibrations": "calculated and estimated", "over_its_transition_state_from_the_bound_molecule": {"log10_prefactor_per_second_at_250_C": 12.3, "arrhenius_activation_energy_eV_at_250_C": {"r²SCAN+rVV10": 0.3, "rev-vdW-DF2": 0.34, "optB88-vdW": 0.47}, "log10_rate_constant_per_second": {"r²SCAN+rVV10": [8.7, 9.4, 9.8, 10.2], "rev-vdW-DF2": [8.2, 9.0, 9.5, 9.9], "optB88-vdW": [6.7, 7.8, 8.5, 9.0], "spread": [2.0, 1.6, 1.3, 1.2]}}, "log10_reverse_rate_constant_per_second": {"r²SCAN+rVV10": [4.4, 5.8, 6.8, 7.5], "rev-vdW-DF2": [5.6, 6.8, 7.6, 8.2], "optB88-vdW": [5.1, 6.4, 7.3, 7.9], "spread": [1.2, 1.0, 0.8, 0.7]}, "log10_chance_that_a_colliding_molecule_reacts_before_it_leaves": {"r²SCAN+rVV10": [0.0, 0.0, 0.0, 0.0], "rev-vdW-DF2": [0.0, 0.0, -0.1, -0.5], "optB88-vdW": [0.0, 0.0, -0.1, -0.5], "spread": [0.0, 0.0, 0.1, 0.5]}, "log10_rate_per_site_per_second_if_it_were_the_only_reaction": {"r²SCAN+rVV10": [4.1, 4.1, 4.0, 4.0], "rev-vdW-DF2": [4.1, 4.1, 3.9, 3.5], "optB88-vdW": [4.1, 4.1, 3.9, 3.5], "spread": [0.0, 0.0, 0.1, 0.5]}}, {"equation": "HfCp₂Cl₂ → Hf(C₅H₅)₂Cl* + Cl*", "note": "By r²SCAN+rVV10 at 150 °C its product mostly falls back, so its rate rests on the assumed further step, and would be higher if that is quicker, as when its parts move apart on the metal or one of them desorbs.", "vibrations": "calculated", "over_its_transition_state_from_the_bound_molecule": {"log10_prefactor_per_second_at_250_C": 12.9, "log10_rate_constant_per_second": {"r²SCAN+rVV10": [10.1, 10.6, 11.0, 11.2], "rev-vdW-DF2": [9.7, 10.3, 10.7, 11.0], "optB88-vdW": [9.6, 10.2, 10.6, 10.9], "spread": [0.5, 0.4, 0.4, 0.3]}}, "log10_rate_per_site_per_second_if_it_were_the_only_reaction": {"r²SCAN+rVV10": [-0.4, -0.2, -1.4, -3.1], "rev-vdW-DF2": [-2.5, -4.6, -6.1, -7.1], "optB88-vdW": [-2.4, -3.9, -5.4, -6.6], "spread": [2.1, 4.4, 4.7, 4.0]}}, {"equation": "HfCp₂Cl₂ → Hf(C₅H₅)Cl₂* + C₅H₅*", "vibrations": "calculated and estimated", "over_its_transition_state_from_the_bound_molecule": {"log10_prefactor_per_second_at_250_C": 12.5, "log10_rate_constant_per_second": {"r²SCAN+rVV10": [7.2, 8.2, 8.9, 9.4], "rev-vdW-DF2": [9.0, 9.7, 10.1, 10.4], "optB88-vdW": [8.0, 8.8, 9.4, 9.8], "spread": [1.8, 1.5, 1.2, 1.0]}}, "log10_rate_per_site_per_second_if_it_were_the_only_reaction": {"r²SCAN+rVV10": [4.1, 4.1, 4.0, 4.0], "rev-vdW-DF2": [4.1, 4.1, 4.0, 3.8], "optB88-vdW": [4.1, 4.1, 4.0, 3.9], "spread": [0.0, 0.0, 0.0, 0.2]}}]}, "notes_on_the_results": {"doubts": ["The lowest pose, at -1.96 eV in r²SCAN+rVV10, has one of the molecule's own bonds open. It isn't taken as the bound molecule, as a reaction's path opens such a bond on its way. That can be easy, and a molecule that settles in that pose is held more firmly, and may face higher barriers, than is given.", "The program warned of the electronic state or energy of the surface alone (unconfirmed nonmagnetic state).", "The program warned of the electronic state or energy of the bound molecule (unconfirmed nonmagnetic state)."]}, "run_times": ["placing of the adsorbate's starts, by geometry alone: 3 s on 4 vCPUs (AMD EPYC).", "relaxations with a learned potential, and not DFT, 2 runs (87 atoms): 2 to 23 s each on one shared H100.", "anneals by molecular dynamics, and relaxations with a learned potential, and not DFT, 4 runs (87 atoms): 29 to 72 s each on one shared H100.", "search for poses with the learned potential PET-MAD-S 1.6.0 and D3 (87 atoms): 820 s on 16 vCPUs (Intel Xeon).", "r²SCAN+rVV10 relaxation, with the learned potential PET-MAD choosing the steps, 11 runs (64 to 87 atoms): 112 to 1,642 s each on 16 vCPUs (AMD EPYC, Intel Xeon).", "r²SCAN+rVV10 single point, with a search for lower electronic states, 22 runs (64 to 87 atoms): 1,765 to 6,619 s each on 16 vCPUs (AMD EPYC, Intel Xeon).", "r²SCAN+rVV10 relaxation of a molecule in the DFT code, with the learned potential PET-MAD choosing the steps (23 atoms): 37 s on 16 vCPUs (AMD EPYC).", "r²SCAN+rVV10 single point of a molecule in the DFT code, with a search for lower electronic states (23 atoms): 51 s on 16 vCPUs (AMD EPYC).", "search for the step's paths with the learned potential PET-MAD and D3(BJ), 3 runs (87 atoms): 2,353 to 4,553 s each on 32 vCPUs (AMD EPYC, Intel Xeon).", "r²SCAN+rVV10 search for saddles and their ends in the DFT code, with the learned potential PET-MAD choosing the steps, 3 runs (87 atoms): 1,823 to 4,789 s each on 32 vCPUs (AMD EPYC).", "r²SCAN+rVV10 search for saddles and their ends in the DFT code, with the learned potential PET-MAD choosing the steps, 2 runs (87 atoms): 9,185 to 19,315 s each on 16 vCPUs (AMD EPYC).", "rev-vdW-DF2 single point of a molecule in the DFT code, with a search for lower electronic states (23 atoms): 24 s on 16 vCPUs (AMD EPYC).", "optB88-vdW single point of a molecule in the DFT code, with a search for lower electronic states (23 atoms): 30 s on 16 vCPUs (AMD EPYC).", "RPBE single point of a molecule in the DFT code, with a search for lower electronic states (23 atoms): 16 s on 16 vCPUs (AMD EPYC).", "rev-vdW-DF2 single point, with a search for lower electronic states, 4 runs (64 to 87 atoms): 295 to 698 s each on 16 vCPUs (AMD EPYC).", "optB88-vdW single point, with a search for lower electronic states, 4 runs (64 to 87 atoms): 292 to 536 s each on 16 vCPUs (AMD EPYC).", "RPBE single point, with a search for lower electronic states, 4 runs (64 to 87 atoms): 306 to 1,604 s each on 16 vCPUs (AMD EPYC, Intel Xeon).", "rev-vdW-DF2 single points on 6 structures in the DFT code, with a search for lower electronic states (87 atoms): 7,053 s on 16 vCPUs (Intel Xeon).", "optB88-vdW single points on 6 structures in the DFT code, with a search for lower electronic states (87 atoms): 5,802 s on 16 vCPUs (Intel Xeon).", "RPBE single points on 6 structures in the DFT code, with a search for lower electronic states (87 atoms): 2,981 s on 16 vCPUs (AMD EPYC).", "rev-vdW-DF2 single points on 3 structures in the DFT code, with a search for lower electronic states, 2 runs (87 atoms): 1,411 to 1,518 s each on 16 vCPUs (AMD EPYC).", "optB88-vdW single points on 3 structures in the DFT code, with a search for lower electronic states, 2 runs (87 atoms): 1,376 to 1,514 s each on 16 vCPUs (AMD EPYC).", "RPBE single points on 3 structures in the DFT code, with a search for lower electronic states, 2 runs (87 atoms): 1,322 to 2,115 s each on 16 vCPUs (AMD EPYC, Intel Xeon).", "r²SCAN+rVV10 force constants by finite differences in the DFT code, 26 runs (23 to 87 atoms): 1,000 to 4,490 s each on 16 vCPUs (AMD EPYC, Intel Xeon)."]}